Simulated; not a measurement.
{"material": "amorphous SiO₂/largely crystalline HfO₂ with an oxide layer of 50% Po and 50% Ti", "family": "dipole layers between amorphous silica and largely crystalline hafnia", "design": {"dopant": "Po", "codopant": "Ti", "share": 50}, "added_cations_1e14_per_cm2": {"Po": 3.63, "Ti": 3.63}, "method": "Learned potentials made this structure. NEP89 quenched the two films, and PET-MAD relaxed them, and then, with every mass set to 25 u, melted the middle of the stack at 5000 K, held it at 3200 K for 4.5 ps, cooled it to 1400 K in 9 ps and then to 100 K, and relaxed it. r²SCAN at 500 eV (PAW, Γ point, dipole correction) then relaxed it for up to 12 steps, towards 0.12 eV/Å. Atoms tagged 0 stayed where the potentials put them, and those tagged 2 moved as one body. The undoped stacks' and crystalline oxides' values were calculated beforehand in the DFT code, with the same PAW files. A threshold shift is the vacuum step of a blank, which is the same stack with a layer of HfO₂, less this stack's.", "check_against_measurements": "This method missed its check: for six elements, differences between mean shifts were 0.32 V off, where 0.25 was allowed and predicting no change gives 0.44. That supports a large change's direction, and not its size. The other quantities are unchecked. No measured shift was compared for Po. Measured with Ti alone, in other stacks: about +0.25 V for 1 nm of its oxide (Maeng et al., Applied Physics Letters 96, 082905, 2010).", "limits": "There is no silicon channel, gate metal or fixed charge, and the layer was put at the interface by hand. The potentials have no explicit long-range electrostatics. PET-MAD's energies favour large dipoles more than r²SCAN's do, so it probably exaggerates differences between layers. The slab's free faces can set its gap. The melt's height is fixed by an assumed volume for each oxide, which the added thickness mostly repeats.", "note": "This is one small glass. Its step scatters from glass to glass by 0.6 to 1.2 V, depending on the layer, so only the mean of many is a prediction. A state's shares are as the DFT code divides it among the atoms, and another division would give other shares.", "zero_of_the_shifts": "The blank only adds HfO₂ to HfO₂, which should shift nothing, yet its vacuum step lies 0.26 ± 0.05 V from that of the stack with no layer, for an unknown cause. So the zero of these shifts is unsure by about that much, and those from the blank were mostly more negative than the measured ones.", "threshold_shift_of_all_cells_V": {"mean": -0.823, "standard_error": 0.069, "cells": 125, "mean_from_the_stack_with_no_layer": -0.55}, "r2SCAN": {"vacuum_step_hafnia_less_silica_eV": -1.299, "slab_gap_eV": 3.114, "highest_filled_state_shares": {"Si": 0.0, "O": 0.86, "Hf": 0.05, "Po": 0.09, "Ti": 0.0}, "lowest_empty_state_shares": {"Si": 0.0, "O": 0.36, "Hf": 0.07, "Po": 0.33, "Ti": 0.24}, "threshold_shift_V": -0.793, "largest_force_left_eV_per_angstrom": 0.698, "dopants": {"Po": {"effective_coordination_number": 4.28, "oxygen_bond_angstrom": 2.127, "share_of_its_oxygens_on_Si": 0.06, "share_of_its_oxygens_on_Hf": 0.71}, "Ti": {"effective_coordination_number": 4.58, "oxygen_bond_angstrom": 1.871, "share_of_its_oxygens_on_Si": 0.38, "share_of_its_oxygens_on_Hf": 0.44}}, "Si_O_Si_bridges": 44, "oxygens_on_one_Si": 8, "O_O_bonds": 0}, "structure_from_the_learned_potentials": {"cell_angstrom": [10.5, 10.5, 29.0], "elements": "Si O Si Si Si O O O O Si O O Si O O O O O Si O O Si O O Si Si O Si O Si O O O O Si O O Si O Si O O O Si Si O Si Si Si O Si O O O Si O O O O O O O O Si O O O O O Si O O O Hf Hf Hf Hf Hf Hf O Hf O Hf O O O O O Hf Hf O O O O Hf O O O Hf O O O O O Hf O O O O Hf Hf Hf Hf O O O O O O O O Hf O Hf O O O Hf O O O O Hf O O O O Hf O Hf O O Hf O Po O O O Po O Ti O Po O Po Ti O Ti O Ti O O O O O O O O", "tags": "111101100011101111100011001001100010010001111001001111000110010000110111121221211111212122211222211112121211212212112211112112211122112222221222111111111111111111111111", "positions_angstrom": [[8.755, 8.603, 11.94], [7.217, 10.368, 14.763], [4.83, 8.776, 10.275], [2.496, 7.625, 9.364], [8.864, 7.868, 6.284], [10.146, 2.111, 11.762], [1.834, 6.982, 10.703], [5.533, 2.681, 6.622], [7.373, 4.471, 5.982], [2.384, 2.802, 8.837], [10.116, 7.78, 11.671], [9.363, 4.143, 10.293], [5.265, 4.996, 11.78], [10.433, 10.126, 8.512], [3.333, 8.987, 9.632], [8.791, 1.166, 9.741], [5.261, 10.322, 10.432], [3.28, 1.687, 9.624], [7.489, 7.563, 9.245], [9.747, 3.645, 5.333], [7.304, 3.575, 8.426], [9.928, 2.061, 5.713], [7.192, 3.527, 14.499], [7.934, 8.09, 13.231], [4.35, 5.27, 8.741], [6.373, 3.944, 7.132], [2.072, 9.055, 12.214], [0.784, 9.171, 7.5], [3.167, 4.187, 8.622], [2.41, 4.015, 13.008], [1.112, 4.229, 11.986], [6.188, 0.344, 5.603], [8.029, 0.079, 7.448], [1.421, 7.861, 8.186], [0.186, 3.413, 10.938], [2.064, 2.247, 7.374], [4.922, 0.519, 7.955], [6.252, 2.381, 11.571], [10.311, 8.581, 6.363], [8.949, 4.845, 6.114], [3.718, 6.763, 8.821], [2.169, 4.722, 14.433], [9.253, 10.161, 12.014], [8.487, 4.609, 8.994], [4.762, 1.038, 9.49], [1.906, 10.106, 6.817], [2.13, 1.106, 6.24], [8.954, 1.081, 11.349], [5.07, 1.144, 6.455], [5.334, 5.141, 7.473], [3.582, 8.921, 12.869], [1.169, 7.035, 13.504], [3.776, 4.57, 12.303], [8.055, 8.454, 10.468], [7.746, 10.481, 5.842], [3.649, 1.097, 5.657], [9.071, 6.394, 5.609], [5.076, 5.232, 10.19], [5.157, 2.172, 12.7], [9.815, 1.931, 7.342], [0.899, 1.515, 5.242], [5.756, 2.188, 10.041], [9.45, 4.824, 7.671], [9.256, 0.728, 8.281], [8.181, 7.773, 7.769], [7.981, 8.925, 5.403], [5.953, 5.905, 12.934], [6.582, 3.965, 11.669], [8.751, 1.072, 5.125], [1.169, 7.689, 12.034], [5.91, 7.973, 9.346], [1.03, 2.986, 9.649], [0.505, 9.488, 15.046], [7.06, 9.219, 23.446], [5.13, 2.354, 18.211], [8.81, 6.635, 22.347], [5.307, 1.383, 22.344], [3.474, 4.835, 19.748], [5.308, 6.632, 22.348], [0.474, 4.476, 17.679], [7.169, 4.885, 19.807], [9.256, 1.551, 15.544], [7.249, 1.595, 15.599], [3.399, 3.36, 18.14], [1.807, 0.014, 23.815], [6.739, 8.525, 18.964], [0.063, 5.226, 21.867], [0.34, 1.146, 18.051], [0.059, 9.222, 23.446], [1.808, 6.633, 22.351], [0.055, 10.475, 21.862], [1.896, 1.189, 20.208], [1.553, 9.206, 19.432], [3.556, 10.47, 21.86], [0.059, 3.969, 23.448], [7.06, 2.496, 22.056], [1.806, 2.82, 23.872], [5.11, 1.078, 20.057], [8.547, 7.58, 18.346], [3.72, 0.707, 17.912], [8.878, 3.979, 19.574], [8.81, 8.07, 23.873], [7.317, 6.069, 15.101], [5.308, 0.012, 23.817], [5.292, 7.236, 18.349], [0.06, 7.752, 22.056], [5.109, 1.721, 15.473], [2.75, 0.557, 15.216], [8.806, 0.012, 23.821], [1.953, 7.498, 18.32], [8.81, 1.384, 22.346], [3.559, 9.219, 23.445], [0.138, 0.139, 19.686], [1.808, 8.073, 23.875], [1.255, 2.781, 16.016], [3.943, 8.58, 18.986], [7.06, 10.469, 21.861], [3.558, 7.745, 22.059], [5.426, 3.729, 19.692], [9.091, 9.403, 19.121], [5.254, 6.261, 20.177], [6.937, 8.452, 15.138], [0.058, 2.503, 22.053], [3.388, 10.326, 19.754], [1.603, 3.878, 19.872], [7.06, 7.746, 22.057], [8.806, 5.261, 23.818], [1.448, 2.756, 18.088], [8.247, 8.238, 16.509], [3.488, 6.094, 18.179], [5.309, 2.82, 23.87], [3.555, 5.218, 21.865], [10.484, 5.194, 19.662], [8.725, 6.448, 20.261], [7.056, 5.22, 21.862], [3.558, 2.496, 22.057], [5.306, 5.261, 23.82], [3.557, 3.968, 23.448], [8.81, 2.82, 23.874], [1.806, 1.385, 22.343], [1.9, 6.39, 20.179], [5.309, 8.071, 23.871], [7.059, 3.967, 23.446], [1.808, 5.262, 23.827], [5.542, 4.958, 15.491], [7.124, 6.099, 18.231], [7.58, 1.592, 11.983], [3.377, 8.22, 14.319], [7.304, 0.052, 19.463], [1.303, 6.61, 16.237], [1.623, 8.007, 15.04], [2.572, 2.426, 13.319], [0.598, 1.104, 14.772], [10.476, 6.945, 18.472], [8.101, 5.101, 13.497], [3.744, 10.046, 16.414], [6.124, 3.767, 17.05], [0.81, 4.771, 15.722], [5.388, 6.821, 16.334], [4.063, 1.434, 13.955], [8.915, 1.212, 20.269], [9.815, 4.79, 14.813], [4.28, 10.326, 13.153], [4.562, 8.155, 11.77], [6.881, 1.261, 17.629], [7.766, 5.977, 9.493], [2.489, 8.769, 16.774], [5.333, 9.28, 16.245]]}, "structure_after_r2SCAN": {"cell_angstrom": [10.5, 10.5, 29.0], "elements": "Si O Si Si Si O O O O Si O O Si O O O O O Si O O Si O O Si Si O Si O Si O O O O Si O O Si O Si O O O Si Si O Si Si Si O Si O O O Si O O O O O O O O Si O O O O O Si O O O Hf Hf Hf Hf Hf Hf O Hf O Hf O O O O O Hf Hf O O O O Hf O O O Hf O O O O O Hf O O O O Hf Hf Hf Hf O O O O O O O O Hf O Hf O O O Hf O O O O Hf O O O O Hf O Hf O O Hf O Po O O O Po O Ti O Po O Po Ti O Ti O Ti O O O O O O O O", "tags": "111101100011101111100011001001100010010001111001001111000110010000110111121221211111212122211222211112121211212212112211112112211122112222221222111111111111111111111111", "positions_angstrom": [[8.768, 8.607, 11.819], [6.854, 10.242, 14.446], [4.827, 8.774, 10.207], [2.503, 7.626, 9.336], [8.864, 7.868, 6.284], [10.124, 2.141, 11.77], [1.846, 6.921, 10.637], [5.533, 2.681, 6.622], [7.373, 4.471, 5.982], [2.384, 2.802, 8.837], [10.097, 7.745, 11.53], [9.356, 4.153, 10.286], [5.27, 4.995, 11.716], [10.433, 10.126, 8.512], [3.321, 9.002, 9.59], [8.799, 1.184, 9.738], [5.283, 10.306, 10.388], [3.278, 1.688, 9.629], [7.475, 7.567, 9.212], [9.747, 3.645, 5.333], [7.304, 3.575, 8.426], [9.928, 2.061, 5.713], [7.275, 3.378, 14.291], [7.928, 8.029, 13.058], [4.35, 5.27, 8.741], [6.373, 3.944, 7.132], [1.995, 9.013, 12.126], [0.784, 9.171, 7.5], [3.167, 4.187, 8.622], [2.427, 3.992, 12.867], [1.09, 4.274, 11.924], [6.188, 0.344, 5.603], [8.029, 0.079, 7.448], [1.421, 7.861, 8.186], [0.176, 3.41, 10.907], [2.064, 2.247, 7.374], [4.922, 0.519, 7.955], [6.259, 2.383, 11.583], [10.311, 8.581, 6.363], [8.949, 4.845, 6.114], [3.718, 6.763, 8.821], [2.364, 4.724, 14.301], [9.284, 10.15, 11.978], [8.478, 4.621, 8.986], [4.76, 1.038, 9.487], [1.906, 10.106, 6.817], [2.13, 1.106, 6.24], [8.965, 1.081, 11.342], [5.07, 1.144, 6.455], [5.334, 5.141, 7.473], [3.525, 8.938, 12.733], [1.154, 6.916, 13.357], [3.768, 4.471, 12.083], [8.044, 8.533, 10.369], [7.746, 10.481, 5.842], [3.649, 1.097, 5.657], [9.071, 6.394, 5.609], [5.154, 5.271, 10.134], [5.226, 2.191, 12.775], [9.815, 1.931, 7.342], [0.899, 1.515, 5.242], [5.74, 2.186, 10.062], [9.45, 4.824, 7.671], [9.256, 0.728, 8.281], [8.181, 7.773, 7.769], [7.981, 8.925, 5.403], [5.836, 5.888, 12.929], [6.598, 3.97, 11.63], [8.751, 1.072, 5.125], [1.137, 7.631, 11.922], [5.898, 7.962, 9.289], [1.018, 2.959, 9.632], [0.393, 9.255, 14.965], [7.02, 9.286, 23.048], [5.08, 2.392, 17.793], [8.77, 6.702, 21.949], [5.267, 1.45, 21.946], [3.532, 4.944, 19.382], [5.268, 6.7, 21.95], [0.474, 4.392, 17.446], [7.053, 4.972, 19.392], [9.023, 1.34, 15.48], [7.078, 1.455, 15.269], [3.39, 3.499, 17.76], [1.767, 0.081, 23.417], [6.744, 8.557, 18.732], [0.023, 5.293, 21.47], [0.559, 0.925, 17.408], [0.019, 9.289, 23.049], [1.768, 6.7, 21.953], [0.015, 10.543, 21.465], [1.778, 1.317, 19.728], [1.504, 9.24, 19.189], [3.516, 10.538, 21.462], [0.019, 4.036, 23.051], [7.02, 2.563, 21.659], [1.766, 2.887, 23.474], [5.127, 1.05, 19.649], [8.523, 7.616, 18.01], [3.54, 0.82, 17.621], [8.782, 4.045, 19.207], [8.77, 8.138, 23.476], [7.461, 5.876, 14.945], [5.268, 0.079, 23.419], [5.276, 7.411, 17.828], [0.02, 7.819, 21.658], [4.946, 1.78, 15.442], [2.757, 0.41, 15.018], [8.766, 0.079, 23.423], [1.904, 7.502, 18.07], [8.77, 1.451, 21.948], [3.519, 9.286, 23.047], [0.056, 0.149, 19.234], [1.768, 8.14, 23.477], [1.411, 2.814, 15.85], [3.929, 8.685, 18.672], [7.02, 10.536, 21.463], [3.518, 7.812, 21.661], [5.369, 3.744, 19.361], [9.092, 9.476, 18.591], [5.226, 6.334, 19.782], [6.832, 8.288, 14.826], [0.018, 2.571, 21.656], [3.312, 10.364, 19.42], [1.64, 3.95, 19.59], [7.02, 7.813, 21.66], [8.766, 5.329, 23.42], [1.578, 2.717, 17.925], [8.172, 8.214, 16.149], [3.529, 6.213, 17.798], [5.269, 2.887, 23.473], [3.515, 5.286, 21.467], [10.417, 5.177, 19.318], [8.657, 6.509, 19.865], [7.016, 5.287, 21.465], [3.518, 2.564, 21.659], [5.266, 5.328, 23.423], [3.517, 4.035, 23.05], [8.77, 2.887, 23.476], [1.766, 1.452, 21.945], [1.903, 6.447, 19.826], [5.269, 8.138, 23.473], [7.019, 4.035, 23.048], [1.768, 5.33, 23.43], [5.568, 4.924, 15.148], [7.024, 6.207, 17.819], [7.582, 1.57, 11.977], [3.399, 8.244, 14.19], [7.224, 0.067, 19.111], [1.382, 6.522, 16.063], [1.626, 7.908, 14.87], [2.51, 2.396, 13.144], [0.478, 0.877, 15.153], [10.439, 6.929, 18.14], [8.29, 4.872, 13.433], [3.729, 9.99, 16.266], [6.117, 3.865, 16.82], [0.954, 4.659, 15.567], [5.373, 6.823, 15.789], [3.918, 1.428, 13.845], [8.916, 1.25, 19.841], [9.962, 4.549, 14.582], [4.15, 10.392, 12.905], [4.535, 8.142, 11.69], [6.77, 1.222, 17.315], [7.778, 5.994, 9.505], [2.419, 8.79, 16.559], [5.332, 9.134, 16.364]]}, "run_times": ["melt and quench of 2 cells with the learned potential PET-MAD, 64 runs (168 atoms): 2,137 to 4,847 s each on 4 vCPUs (AMD EPYC, Intel Xeon).", "r²SCAN relaxation, 127 runs (168 atoms): 443 to 2,405 s each on 16 vCPUs (AMD EPYC, Intel Xeon).", "HSE06 single point, 4 runs (168 atoms): 873 to 1,854 s each on 16 vCPUs (AMD EPYC, Intel Xeon)."]}